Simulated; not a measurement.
{"formula": "LaPd4Ag", "space_group": "F-43m", "property": "relaxed structure and formation energy", "method": {"name": "r²SCAN", "program": "dft", "known_error": "On alloys and other crystals with few anions or none in our tests, it missed measured formation enthalpies by 0.05 eV per atom and volumes by 1.5% on average. Its competing phases and elements may have used any of our builds. Put on one zero, their energies agreed within 0.13 meV per atom in nine of ten, but about one magnetic run in fifty ended in another state."}, "notes": ["A learned potential took the relaxation's first steps, and DFT finished it. No distortion of lower symmetry was looked for, except any that an order of spins or orbitals brings, so the crystal may be unstable against one.", "The hull is built from a list of measured and predicted phases of these elements, in the same method. Most of those were relaxed by a learned potential and then loosely by DFT, which in a few left the potential's cell as it was.", "In our tests the cohesive energies of 22 transition metals missed by 0.4 eV per atom on average, and a compound carries its elements' errors in proportion.", "The states at the Fermi level are averaged over about 0.1 eV.", "The formation energy is relative to double hcp La, fcc Pd (ferromagnetic in r²SCAN, unlike the real metal; the moments lower that metal by about 10 meV per Pd atom) and fcc Ag.", "Our list of phases has no other structure of this formula, so none was compared."], "values": {"formation_energy_eV_per_atom": -0.562, "energy_above_hull_meV_per_atom": 17, "cohesive_energy_eV_per_atom": 4.43, "band_gap_eV": 0.0, "states_at_fermi_level_per_eV_per_atom": 0.86, "unenhanced_sommerfeld_coefficient_mJ_per_K2_per_mol_of_atoms": 2.02, "density_g_per_cm3": 10.12, "volume_Å3_per_atom": 18.4, "magnetic_order": "none", "dimensions_of_bonding": 3, "is_polar": false, "nearest_neighbours_Å": {"Pd–Pd": 2.68, "La–Pd": 3.16, "Pd–Ag": 3.16}, "neighbours": {"La": "12 Pd at 3.16 Å and 4 Ag at 3.30 Å", "Pd": "6 Pd (3 at 2.68 and 3 at 2.71 Å), 3 Ag at 3.16 Å and 3 La at 3.16 Å [icosahedron]", "Ag": "12 Pd at 3.16 Å and 4 La at 3.30 Å"}, "lowest_mixture_of_other_formulas": [{"formula": "LaPd3", "space_group": "Pm-3m", "share_of_atoms": 0.444, "formation_energy_eV_per_atom": -0.82, "structure_is_from": "the Materials Project"}, {"formula": "LaPd5", "space_group": "P6/mmm", "share_of_atoms": 0.333, "formation_energy_eV_per_atom": -0.594, "structure_is_from": "the Materials Project"}, {"formula": "PdAg3", "space_group": "P4/mmm", "share_of_atoms": 0.222, "formation_energy_eV_per_atom": -0.075, "structure_is_by_analogy": true}], "energy_above_that_mixture_meV_per_atom": 17}, "structure": {"cell": {"a": 7.615}, "sites": [["La", "4a", 0, 0, 0], ["Pd", "16e", 0.6244, 0.6244, 0.6244], ["Ag", "4c", 0.25, 0.25, 0.25]], "relaxed_in": "r²SCAN", "before_relaxation": {"source": "a calculated one from the Alexandria database", "space_group": "F-43m", "cell": {"a": 7.678}, "sites": [["La", "4a", 0, 0, 0], ["Pd", "16e", 0.6247, 0.6247, 0.6247], ["Ag", "4c", 0.25, 0.25, 0.25]]}}, "notes_on_the_results": {"notes": ["The relaxed crystal is itself among the listed phases, one from Alexandria.", "No lower state came from starting with parallel or opposed spins."]}, "run_times": {"relaxation_and_ground_state": ["The learned potential PET-MAD, first guess at the structure, which DFT may not use (6 atoms): 12 s on 4 vCPUs (AMD EPYC).", "r²SCAN single point, 15 runs: from 6 s (6 atoms, 432 k-points, light settings) to 40 s (12 atoms, 216 k-points, spin-polarised, light settings) on 4 vCPUs (AMD EPYC), summing to 4.5 min.", "r²SCAN single point, 3 runs (12 atoms, spin-polarised, light settings): from 13 s (256 k-points) to 18 s (216 k-points) on 16 vCPUs (AMD EPYC), summing to 48 s.", "r²SCAN relaxation (6 atoms, 7×7×7 k-mesh, 4 steps): 12 s on 4 vCPUs (AMD EPYC).", "r²SCAN single point with band energies (6 atoms, 432 k-points, bands at 72 k-points): 13 s on 4 vCPUs (AMD EPYC).", "Together these used 33 vCPU-minutes."]}}